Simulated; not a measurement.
{"material": "amorphous Ti₀.₈Al₀.₂O₁.₉ on 4H-SiC", "family": "amorphous insulators on GaN and silicon carbide", "design": {"channel": "4H-SiC", "host": "Ti", "guest": "Al", "share": 0.2, "nitrogen": 0}, "what": "one periodic stack of amorphous Ti₀.₈Al₀.₂O₁.₉ and 4H-SiC(0001), with two interfaces", "formula": "Al6Ti24C120H24O69Si120", "method": "Quenched from the melt with the learned potential PET-MAD, and partly relaxed in r²SCAN with the channel's inner planes held. The barriers use this stack's line-up, HSE06 edges for the channel, and dielectric-dependent PBE0 edges for the vibrating glass. The channel is two mirrored halves, whose backs are capped with hydrogen and face each other across a gap.", "check_against_measurements": {"summary": "Barriers for holes were compared with 18 photoemission values from three groups, mostly of simple oxides on GaN. A change of insulator within one group's values was 0.63 eV off, against 1.03 eV for predicting no change, but among the metal oxides alone it was hardly better than predicting no change. Barriers for electrons failed the same check (1.6 eV off, no better than no change), and oxynitrides, the interface's own dipole and the other properties are unchecked.", "properties": {"barrier for holes": {"bar": "missed, with an error in a change of 0.63 eV, where 0.5 was allowed and predicting no change gives 1.03", "least_change_taken_as_resolved": "0.65 eV"}}, "failed": {"barrier for electrons": "an error in a change of 1.63 eV, against a bar of 0.50 and 1.60 for predicting no change"}}, "known_limit": "Against 12 measured cases on GaN and SiC, ten of this method's conduction edges were within about 0.8 eV, as often high as low. MgO's was about 3 eV too low, and that of an oxide of Al and Ti 1.5 eV too high. So a change in the barrier for electrons between insulators was no better than predicting none.", "caveats": ["By our own rule, a cell is partly crystallised if its cations' strongest Bragg peak is over half a perfect crystal's. Glassy ones have 0.15 to 0.4 of it, and some lie between.", "The hybrid's gaps of these glasses can miss those of real films by about 2 eV either way. Silica's is 9.9 eV against a measured 8.9 (Afanas'ev and Stesmans, 2000), and MgO's barriers on GaN are 2.3 eV for holes and 0.1 for electrons, against a measured 1.2 and 2.8 (Supardan and colleagues, 2019)."], "why_null": "On GaN, this method put the conduction edge about 3 eV too low for MgO, and 1.5 eV too high for an oxide of Al and Ti, so it gives no barrier for electrons for insulators like those.", "quench_ps": 13.8, "partly_crystallised": false, "strongest_bragg_peak_of_the_cations": 0.447, "barriers_ev": {"electrons": null, "holes": 2.28}, "r2scan_gap_at_one_k_point_ev": 1.552, "largest_force_left_ev_angstrom": 0.06, "structure_from_learned_potential": {"lattice_angstrom": [[9.228, 5.328, 0.0], [-9.228, 5.328, 0.0], [0.0, 0.0, 42.516]], "sites_fractional": [["Si", 0.9991, 0.5017, 0.6441], ["Si", 0.1632, 0.8337, 0.6445], ["Si", 0.9981, 0.0016, 0.6445], ["Si", 0.1647, 0.3402, 0.6456], ["Si", 0.3335, 0.668, 0.646], ["Si", 0.3264, 0.164, 0.6452], ["Si", 0.5038, 0.501, 0.645], ["Si", 0.671, 0.8356, 0.6455], ["Si", 0.4943, 0.9958, 0.6456], ["Si", 0.6651, 0.3338, 0.6449], ["Si", 0.8345, 0.6668, 0.6416], ["Si", 0.8325, 0.1731, 0.6458], ["C", 0.1669, 0.6682, 0.6301], ["C", 0.3301, 0.9994, 0.63], ["C", 0.1635, 0.1705, 0.6307], ["C", 0.3355, 0.5025, 0.631], ["C", 0.5008, 0.8325, 0.6309], ["C", 0.4967, 0.3305, 0.6305], ["C", 0.6675, 0.6678, 0.6291], ["C", 0.8339, 0.0055, 0.6305], ["C", 0.6623, 0.1652, 0.6309], ["C", 0.8324, 0.4989, 0.6289], ["C", 0.0, 0.8363, 0.6286], ["C", 0.9987, 0.3363, 0.6295], ["Si", 0.1669, 0.6669, 0.5856], ["Si", 0.3328, 0.9999, 0.5856], ["Si", 0.1659, 0.1675, 0.5859], ["Si", 0.3338, 0.5007, 0.586], ["Si", 0.5001, 0.8329, 0.5861], ["Si", 0.4992, 0.3325, 0.5858], ["Si", 0.6664, 0.6669, 0.5852], ["Si", 0.8335, 0.0013, 0.5859], ["Si", 0.6656, 0.1661, 0.586], ["Si", 0.8331, 0.4994, 0.5849], ["Si", 0.0003, 0.8342, 0.5849], ["Si", 0.9997, 0.3336, 0.5854], ["C", 0.1667, 0.5, 0.5707], ["C", 0.3333, 0.8333, 0.5707], ["C", 0.1667, 1.0, 0.5707], ["C", 0.3333, 0.3333, 0.5707], ["C", 0.5, 0.6667, 0.5707], ["C", 0.5, 0.1667, 0.5707], ["C", 0.6667, 0.5, 0.5707], ["C", 0.8333, 0.8333, 0.5707], ["C", 0.6667, 1.0, 0.5707], ["C", 0.8333, 0.3333, 0.5707], ["C", 0.0, 0.6667, 0.5707], ["C", 0.0, 0.1667, 0.5707], ["Si", 0.1667, 0.5, 0.5261], ["Si", 0.3333, 0.8333, 0.5261], ["Si", 0.1667, 1.0, 0.5261], ["Si", 0.3333, 0.3333, 0.5261], ["Si", 0.5, 0.6667, 0.5261], ["Si", 0.5, 0.1667, 0.5261], ["Si", 0.6667, 0.5, 0.5261], ["Si", 0.8333, 0.8333, 0.5261], ["Si", 0.6667, 1.0, 0.5261], ["Si", 0.8333, 0.3333, 0.5261], ["Si", 0.0, 0.6667, 0.5261], ["Si", 0.0, 0.1667, 0.5261], ["C", 0.1667, 0.6667, 0.5113], ["C", 0.3333, 0.0, 0.5113], ["C", 0.1667, 0.1667, 0.5113], ["C", 0.3333, 0.5, 0.5113], ["C", 0.5, 0.8333, 0.5113], ["C", 0.5, 0.3333, 0.5113], ["C", 0.6667, 0.6667, 0.5113], ["C", 0.8333, 0.0, 0.5113], ["C", 0.6667, 0.1667, 0.5113], ["C", 0.8333, 0.5, 0.5113], ["C", 0.0, 0.8333, 0.5113], ["C", 0.0, 0.3333, 0.5113], ["Si", 0.1667, 0.6667, 0.4669], ["Si", 0.3333, 0.0, 0.4669], ["Si", 0.1667, 0.1667, 0.4669], ["Si", 0.3333, 0.5, 0.4669], ["Si", 0.5, 0.8333, 0.4669], ["Si", 0.5, 0.3333, 0.4669], ["Si", 0.6667, 0.6667, 0.4669], ["Si", 0.8333, 0.0, 0.4669], ["Si", 0.6667, 0.1667, 0.4669], ["Si", 0.8333, 0.5, 0.4669], ["Si", 0.0, 0.8333, 0.4669], ["Si", 0.0, 0.3333, 0.4669], ["C", 1.0, 0.5, 0.4522], ["C", 0.1667, 0.8333, 0.4522], ["C", 0.0, 0.0, 0.4522], ["C", 0.1667, 0.3333, 0.4522], ["C", 0.3333, 0.6667, 0.4522], ["C", 0.3333, 0.1667, 0.4522], ["C", 0.5, 0.5, 0.4522], ["C", 0.6667, 0.8333, 0.4522], ["C", 0.5, 1.0, 0.4522], ["C", 0.6667, 0.3333, 0.4522], ["C", 0.8333, 0.6667, 0.4522], ["C", 0.8333, 0.1667, 0.4522], ["Si", 1.0, 0.5, 0.4077], ["Si", 0.1667, 0.8333, 0.4077], ["Si", 0.0, 0.0, 0.4077], ["Si", 0.1667, 0.3333, 0.4077], ["Si", 0.3333, 0.6667, 0.4077], ["Si", 0.3333, 0.1667, 0.4077], ["Si", 0.5, 0.5, 0.4077], ["Si", 0.6667, 0.8333, 0.4077], ["Si", 0.5, 1.0, 0.4077], ["Si", 0.6667, 0.3333, 0.4077], ["Si", 0.8333, 0.6667, 0.4077], ["Si", 0.8333, 0.1667, 0.4077], ["C", 0.1667, 0.6667, 0.3928], ["C", 0.3333, 0.0, 0.3928], ["C", 0.1667, 0.1667, 0.3928], ["C", 0.3333, 0.5, 0.3928], ["C", 0.5, 0.8333, 0.3928], ["C", 0.5, 0.3333, 0.3928], ["C", 0.6667, 0.6667, 0.3928], ["C", 0.8333, 0.0, 0.3928], ["C", 0.6667, 0.1667, 0.3928], ["C", 0.8333, 0.5, 0.3928], ["C", 0.0, 0.8333, 0.3928], ["C", 0.0, 0.3333, 0.3928], ["H", 0.1667, 0.6667, 0.3677], ["H", 0.3333, 0.0, 0.3677], ["H", 0.1667, 0.1667, 0.3677], ["H", 0.3333, 0.5, 0.3677], ["H", 0.5, 0.8333, 0.3677], ["H", 0.5, 0.3333, 0.3677], ["H", 0.6667, 0.6667, 0.3677], ["H", 0.8333, 0.0, 0.3677], ["H", 0.6667, 0.1667, 0.3677], ["H", 0.8333, 0.5, 0.3677], ["H", 0.0, 0.8333, 0.3677], ["H", 0.0, 0.3333, 0.3677], ["Si", 0.9985, 0.5079, 0.9981], ["Si", 0.1706, 0.8354, 0.0009], ["Si", 0.0013, 0.0, 0.9994], ["Si", 0.1613, 0.3311, 0.997], ["Si", 0.3341, 0.6674, 0.0003], ["Si", 0.3306, 0.1641, 0.9997], ["Si", 0.4964, 0.4991, 0.9987], ["Si", 0.6652, 0.8391, 0.9989], ["Si", 0.5013, 0.0045, 0.0], ["Si", 0.6611, 0.3336, 0.9983], ["Si", 0.8304, 0.6675, 0.0012], ["Si", 0.8344, 0.1706, 0.9991], ["C", 0.166, 0.6676, 0.0151], ["C", 0.334, 0.0014, 0.0155], ["C", 0.1656, 0.1678, 0.0139], ["C", 0.3292, 0.4974, 0.0136], ["C", 0.4995, 0.836, 0.0148], ["C", 0.4962, 0.3326, 0.0144], ["C", 0.6635, 0.6695, 0.0138], ["C", 0.8353, 0.0028, 0.0139], ["C", 0.6684, 0.1702, 0.0145], ["C", 0.83, 0.4994, 0.014], ["C", 0.0012, 0.8342, 0.0146], ["C", 0.9996, 0.3389, 0.0128], ["Si", 0.1663, 0.6665, 0.0592], ["Si", 0.3337, 0.0003, 0.0594], ["Si", 0.1667, 0.1674, 0.0587], ["Si", 0.3321, 0.4987, 0.0584], ["Si", 0.5001, 0.8339, 0.059], ["Si", 0.4992, 0.3331, 0.0587], ["Si", 0.6656, 0.6672, 0.0587], ["Si", 0.8337, 0.0005, 0.0587], ["Si", 0.6673, 0.1676, 0.0588], ["Si", 0.8327, 0.4991, 0.0587], ["Si", 0.0004, 0.8338, 0.0592], ["Si", 0.0001, 0.3348, 0.0582], ["C", 0.1667, 0.5, 0.0739], ["C", 0.3333, 0.8333, 0.0739], ["C", 0.1667, 1.0, 0.0739], ["C", 0.3333, 0.3333, 0.0739], ["C", 0.5, 0.6667, 0.0739], ["C", 0.5, 0.1667, 0.0739], ["C", 0.6667, 0.5, 0.0739], ["C", 0.8333, 0.8333, 0.0739], ["C", 0.6667, 1.0, 0.0739], ["C", 0.8333, 0.3333, 0.0739], ["C", 0.0, 0.6667, 0.0739], ["C", 0.0, 0.1667, 0.0739], ["Si", 0.1667, 0.5, 0.1184], ["Si", 0.3333, 0.8333, 0.1184], ["Si", 0.1667, 1.0, 0.1184], ["Si", 0.3333, 0.3333, 0.1184], ["Si", 0.5, 0.6667, 0.1184], ["Si", 0.5, 0.1667, 0.1184], ["Si", 0.6667, 0.5, 0.1184], ["Si", 0.8333, 0.8333, 0.1184], ["Si", 0.6667, 1.0, 0.1184], ["Si", 0.8333, 0.3333, 0.1184], ["Si", 0.0, 0.6667, 0.1184], ["Si", 0.0, 0.1667, 0.1184], ["C", 0.1667, 0.6667, 0.1333], ["C", 0.3333, 0.0, 0.1333], ["C", 0.1667, 0.1667, 0.1333], ["C", 0.3333, 0.5, 0.1333], ["C", 0.5, 0.8333, 0.1333], ["C", 0.5, 0.3333, 0.1333], ["C", 0.6667, 0.6667, 0.1333], ["C", 0.8333, 0.0, 0.1333], ["C", 0.6667, 0.1667, 0.1333], ["C", 0.8333, 0.5, 0.1333], ["C", 0.0, 0.8333, 0.1333], ["C", 0.0, 0.3333, 0.1333], ["Si", 0.1667, 0.6667, 0.1777], ["Si", 0.3333, 0.0, 0.1777], ["Si", 0.1667, 0.1667, 0.1777], ["Si", 0.3333, 0.5, 0.1777], ["Si", 0.5, 0.8333, 0.1777], ["Si", 0.5, 0.3333, 0.1777], ["Si", 0.6667, 0.6667, 0.1777], ["Si", 0.8333, 0.0, 0.1777], ["Si", 0.6667, 0.1667, 0.1777], ["Si", 0.8333, 0.5, 0.1777], ["Si", 0.0, 0.8333, 0.1777], ["Si", 0.0, 0.3333, 0.1777], ["C", 1.0, 0.5, 0.1923], ["C", 0.1667, 0.8333, 0.1923], ["C", 0.0, 0.0, 0.1923], ["C", 0.1667, 0.3333, 0.1923], ["C", 0.3333, 0.6667, 0.1923], ["C", 0.3333, 0.1667, 0.1923], ["C", 0.5, 0.5, 0.1923], ["C", 0.6667, 0.8333, 0.1923], ["C", 0.5, 1.0, 0.1923], ["C", 0.6667, 0.3333, 0.1923], ["C", 0.8333, 0.6667, 0.1923], ["C", 0.8333, 0.1667, 0.1923], ["Si", 1.0, 0.5, 0.2369], ["Si", 0.1667, 0.8333, 0.2369], ["Si", 0.0, 0.0, 0.2369], ["Si", 0.1667, 0.3333, 0.2369], ["Si", 0.3333, 0.6667, 0.2369], ["Si", 0.3333, 0.1667, 0.2369], ["Si", 0.5, 0.5, 0.2369], ["Si", 0.6667, 0.8333, 0.2369], ["Si", 0.5, 1.0, 0.2369], ["Si", 0.6667, 0.3333, 0.2369], ["Si", 0.8333, 0.6667, 0.2369], ["Si", 0.8333, 0.1667, 0.2369], ["C", 0.1667, 0.6667, 0.2517], ["C", 0.3333, 0.0, 0.2517], ["C", 0.1667, 0.1667, 0.2517], ["C", 0.3333, 0.5, 0.2517], ["C", 0.5, 0.8333, 0.2517], ["C", 0.5, 0.3333, 0.2517], ["C", 0.6667, 0.6667, 0.2517], ["C", 0.8333, 0.0, 0.2517], ["C", 0.6667, 0.1667, 0.2517], ["C", 0.8333, 0.5, 0.2517], ["C", 0.0, 0.8333, 0.2517], ["C", 0.0, 0.3333, 0.2517], ["H", 0.1667, 0.6667, 0.2769], ["H", 0.3333, 0.0, 0.2769], ["H", 0.1667, 0.1667, 0.2769], ["H", 0.3333, 0.5, 0.2769], ["H", 0.5, 0.8333, 0.2769], ["H", 0.5, 0.3333, 0.2769], ["H", 0.6667, 0.6667, 0.2769], ["H", 0.8333, 0.0, 0.2769], ["H", 0.6667, 0.1667, 0.2769], ["H", 0.8333, 0.5, 0.2769], ["H", 0.0, 0.8333, 0.2769], ["H", 0.0, 0.3333, 0.2769], ["Ti", 0.6723, 0.0135, 0.9355], ["Ti", 0.2797, 0.6887, 0.8238], ["O", 0.1671, 0.1445, 0.7422], ["O", 0.8266, 0.0506, 0.9095], ["O", 0.6629, 0.8676, 0.9608], ["O", 0.9228, 0.082, 0.8422], ["O", 0.6789, 0.3501, 0.6833], ["Ti", 0.9856, 0.4, 0.7905], ["O", 0.8303, 0.6646, 0.9632], ["O", 0.4742, 0.8608, 0.7446], ["O", 0.0555, 0.3188, 0.8914], ["O", 0.5143, 0.0285, 0.9618], ["O", 0.9746, 0.8054, 0.7982], ["O", 0.1488, 0.827, 0.6834], ["O", 0.9785, 0.8261, 0.7296], ["O", 0.4695, 0.9695, 0.6835], ["O", 0.5563, 0.5195, 0.8447], ["O", 0.3147, 0.9932, 0.7313], ["Ti", 0.2177, 0.3086, 0.7657], ["Al", 0.5077, 0.4724, 0.9222], ["O", 0.9145, 0.5014, 0.8968], ["Ti", 0.4809, 0.03, 0.8826], ["Ti", 0.0694, 0.2651, 0.8486], ["O", 0.101, 0.6798, 0.8466], ["O", 0.671, 0.1097, 0.8568], ["Ti", 0.3481, 0.8384, 0.7144], ["O", 0.3266, 0.6695, 0.9624], ["Ti", 0.1448, 0.9753, 0.9328], ["O", 0.131, 0.5808, 0.7927], ["O", 0.2761, 0.5639, 0.8509], ["O", 0.8515, 0.7447, 0.8577], ["O", 0.4623, 0.1558, 0.8524], ["O", 0.1592, 0.3689, 0.6834], ["Ti", 0.4915, 0.1606, 0.7458], ["Ti", 0.649, 0.4901, 0.7129], ["O", 0.9829, 0.3778, 0.7419], ["O", 0.6978, 0.8376, 0.6828], ["O", 0.7533, 0.8764, 0.7718], ["O", 0.3253, 0.1389, 0.9609], ["Ti", 0.1637, 0.5013, 0.7131], ["Al", 0.832, 0.814, 0.7016], ["O", 0.5071, 0.8818, 0.9065], ["O", 0.6684, 0.1902, 0.7359], ["Ti", 0.4044, 0.7115, 0.886], ["O", 0.696, 0.5719, 0.9081], ["Ti", 0.0109, 0.1865, 0.9257], ["O", 0.1832, 0.8353, 0.9615], ["O", 0.3739, 0.3738, 0.7902], ["O", 0.8367, 0.166, 0.9601], ["Ti", 0.7276, 0.989, 0.8428], ["Ti", 0.0279, 0.8108, 0.8392], ["Ti", 0.8746, 0.6151, 0.9264], ["O", 0.4558, 0.6993, 0.7989], ["Ti", 0.8276, 0.7604, 0.7687], ["O", 0.0159, 0.793, 0.9147], ["Al", 0.9993, 0.669, 0.7088], ["O", 0.8352, 0.2037, 0.6837], ["O", 0.1606, 0.6748, 0.7278], ["O", 0.9924, 0.9813, 0.6836], ["O", 0.1629, 0.9875, 0.8516], ["O", 0.0098, 0.5436, 0.9589], ["Ti", 0.6678, 0.66, 0.8715], ["O", 0.4797, 0.1358, 0.7876], ["Ti", 0.8218, 0.3259, 0.7136], ["O", 0.7791, 0.3166, 0.8012], ["O", 0.6068, 0.1496, 0.9117], ["O", 0.2928, 0.141, 0.6832], ["Al", 0.4927, 0.1874, 0.9379], ["O", 0.1304, 0.1116, 0.9075], ["O", 0.2443, 0.2732, 0.8525], ["O", 0.6267, 0.8061, 0.859], ["O", 0.1336, 0.3055, 0.9586], ["O", 0.476, 0.5957, 0.8988], ["O", 0.0174, 0.9987, 0.9605], ["O", 0.8366, 0.5127, 0.7273], ["O", 0.4895, 0.4963, 0.961], ["O", 0.6399, 0.0052, 0.8042], ["O", 0.2677, 0.4654, 0.7416], ["Ti", 0.5067, 0.5482, 0.8058], ["Ti", 0.1623, 0.0186, 0.7131], ["O", 0.3208, 0.0177, 0.9054], ["O", 0.3203, 0.6676, 0.6852], ["O", 0.7097, 0.6745, 0.7294], ["Ti", 0.3, 0.1605, 0.8735], ["Al", 0.1866, 0.6781, 0.9447], ["Al", 0.5799, 0.86, 0.7759], ["O", 0.6742, 0.6009, 0.7878], ["O", 0.6403, 0.3297, 0.9602], ["O", 0.996, 0.3901, 0.8389], ["O", 0.5272, 0.4997, 0.6828], ["Ti", 0.6157, 0.171, 0.8172], ["O", 0.9987, 0.5098, 0.6833], ["O", 0.2163, 0.6474, 0.9045], ["O", 0.4401, 0.2939, 0.9085], ["Ti", 0.0583, 0.5188, 0.8749], ["O", 0.5165, 0.3369, 0.7369], ["O", 0.8478, 0.6716, 0.6804], ["O", 0.0787, 0.2897, 0.7955], ["O", 0.392, 0.8425, 0.8516]]}, "structure_after_r2scan": {"lattice_angstrom": [[9.228, 5.328, 0.0], [-9.228, 5.328, 0.0], [0.0, 0.0, 42.516]], "sites_fractional": [["Si", 0.9992, 0.5012, 0.644], ["Si", 0.1641, 0.8331, 0.6443], ["Si", 0.9991, 0.0009, 0.6448], ["Si", 0.1647, 0.3386, 0.6454], ["Si", 0.3336, 0.6667, 0.6456], ["Si", 0.3281, 0.1633, 0.645], ["Si", 0.5044, 0.5016, 0.6451], ["Si", 0.6723, 0.8353, 0.6459], ["Si", 0.4951, 0.9947, 0.6455], ["Si", 0.6655, 0.3343, 0.6448], ["Si", 0.8343, 0.6666, 0.642], ["Si", 0.8327, 0.1726, 0.6456], ["C", 0.1671, 0.6675, 0.6302], ["C", 0.3312, 0.9988, 0.63], ["C", 0.1646, 0.1696, 0.631], ["C", 0.3356, 0.5014, 0.6311], ["C", 0.5018, 0.8317, 0.6311], ["C", 0.4972, 0.331, 0.6308], ["C", 0.6679, 0.6677, 0.6292], ["C", 0.8348, 0.0054, 0.6308], ["C", 0.6625, 0.1651, 0.6311], ["C", 0.8327, 0.4992, 0.6291], ["C", 0.0002, 0.8353, 0.629], ["C", 0.9989, 0.3356, 0.6295], ["Si", 0.1668, 0.6668, 0.5855], ["Si", 0.333, 0.9997, 0.5855], ["Si", 0.1659, 0.1673, 0.5859], ["Si", 0.334, 0.5004, 0.5859], ["Si", 0.5004, 0.8326, 0.586], ["Si", 0.4993, 0.3325, 0.5858], ["Si", 0.6665, 0.6669, 0.5852], ["Si", 0.8337, 0.0013, 0.5859], ["Si", 0.6656, 0.166, 0.586], ["Si", 0.8332, 0.4995, 0.585], ["Si", 0.0002, 0.834, 0.585], ["Si", 0.9997, 0.3335, 0.5854], ["C", 0.1667, 0.5, 0.5707], ["C", 0.3333, 0.8333, 0.5707], ["C", 0.1667, 1.0, 0.5707], ["C", 0.3333, 0.3333, 0.5707], ["C", 0.5, 0.6667, 0.5707], ["C", 0.5, 0.1667, 0.5707], ["C", 0.6667, 0.5, 0.5707], ["C", 0.8333, 0.8333, 0.5707], ["C", 0.6667, 1.0, 0.5707], ["C", 0.8333, 0.3333, 0.5707], ["C", 0.0, 0.6667, 0.5707], ["C", 0.0, 0.1667, 0.5707], ["Si", 0.1667, 0.5, 0.5261], ["Si", 0.3333, 0.8333, 0.5261], ["Si", 0.1667, 1.0, 0.5261], ["Si", 0.3333, 0.3333, 0.5261], ["Si", 0.5, 0.6667, 0.5261], ["Si", 0.5, 0.1667, 0.5261], ["Si", 0.6667, 0.5, 0.5261], ["Si", 0.8333, 0.8333, 0.5261], ["Si", 0.6667, 1.0, 0.5261], ["Si", 0.8333, 0.3333, 0.5261], ["Si", 0.0, 0.6667, 0.5261], ["Si", 0.0, 0.1667, 0.5261], ["C", 0.1667, 0.6667, 0.5113], ["C", 0.3333, 0.0, 0.5113], ["C", 0.1667, 0.1667, 0.5113], ["C", 0.3333, 0.5, 0.5113], ["C", 0.5, 0.8333, 0.5113], ["C", 0.5, 0.3333, 0.5113], ["C", 0.6667, 0.6667, 0.5113], ["C", 0.8333, 0.0, 0.5113], ["C", 0.6667, 0.1667, 0.5113], ["C", 0.8333, 0.5, 0.5113], ["C", 0.0, 0.8333, 0.5113], ["C", 0.0, 0.3333, 0.5113], ["Si", 0.1667, 0.6667, 0.4669], ["Si", 0.3333, 0.0, 0.4669], ["Si", 0.1667, 0.1667, 0.4669], ["Si", 0.3333, 0.5, 0.4669], ["Si", 0.5, 0.8333, 0.4669], ["Si", 0.5, 0.3333, 0.4669], ["Si", 0.6667, 0.6667, 0.4669], ["Si", 0.8333, 0.0, 0.4669], ["Si", 0.6667, 0.1667, 0.4669], ["Si", 0.8333, 0.5, 0.4669], ["Si", 0.0, 0.8333, 0.4669], ["Si", 0.0, 0.3333, 0.4669], ["C", 1.0, 0.5, 0.4522], ["C", 0.1667, 0.8333, 0.4522], ["C", 0.0, 0.0, 0.4522], ["C", 0.1667, 0.3333, 0.4522], ["C", 0.3333, 0.6667, 0.4522], ["C", 0.3333, 0.1667, 0.4522], ["C", 0.5, 0.5, 0.4522], ["C", 0.6667, 0.8333, 0.4522], ["C", 0.5, 1.0, 0.4522], ["C", 0.6667, 0.3333, 0.4522], ["C", 0.8333, 0.6667, 0.4522], ["C", 0.8333, 0.1667, 0.4522], ["Si", 1.0, 0.5, 0.4077], ["Si", 0.1667, 0.8333, 0.4077], ["Si", 0.0, 0.0, 0.4077], ["Si", 0.1667, 0.3333, 0.4077], ["Si", 0.3333, 0.6667, 0.4077], ["Si", 0.3333, 0.1667, 0.4077], ["Si", 0.5, 0.5, 0.4077], ["Si", 0.6667, 0.8333, 0.4077], ["Si", 0.5, 1.0, 0.4077], ["Si", 0.6667, 0.3333, 0.4077], ["Si", 0.8333, 0.6667, 0.4077], ["Si", 0.8333, 0.1667, 0.4077], ["C", 0.1667, 0.6667, 0.3928], ["C", 0.3333, 0.0, 0.3928], ["C", 0.1667, 0.1667, 0.3928], ["C", 0.3333, 0.5, 0.3928], ["C", 0.5, 0.8333, 0.3928], ["C", 0.5, 0.3333, 0.3928], ["C", 0.6667, 0.6667, 0.3928], ["C", 0.8333, 0.0, 0.3928], ["C", 0.6667, 0.1667, 0.3928], ["C", 0.8333, 0.5, 0.3928], ["C", 0.0, 0.8333, 0.3928], ["C", 0.0, 0.3333, 0.3928], ["H", 0.1667, 0.6667, 0.3677], ["H", 0.3333, 0.0, 0.3677], ["H", 0.1667, 0.1667, 0.3677], ["H", 0.3333, 0.5, 0.3677], ["H", 0.5, 0.8333, 0.3677], ["H", 0.5, 0.3333, 0.3677], ["H", 0.6667, 0.6667, 0.3677], ["H", 0.8333, 0.0, 0.3677], ["H", 0.6667, 0.1667, 0.3677], ["H", 0.8333, 0.5, 0.3677], ["H", 0.0, 0.8333, 0.3677], ["H", 0.0, 0.3333, 0.3677], ["Si", 0.9989, 0.5047, 0.9989], ["Si", 0.1721, 0.8329, 0.0019], ["Si", 0.0029, 0.9985, 0.9995], ["Si", 0.1637, 0.3294, 0.9984], ["Si", 0.3347, 0.665, 0.0007], ["Si", 0.3321, 0.161, 0.9997], ["Si", 0.4973, 0.4959, 0.9985], ["Si", 0.6659, 0.8349, 0.9999], ["Si", 0.5025, 0.001, 0.0001], ["Si", 0.6612, 0.3295, 0.9981], ["Si", 0.8314, 0.6648, 0.0008], ["Si", 0.8352, 0.1667, 0.9998], ["C", 0.1666, 0.6648, 0.0155], ["C", 0.3357, 0.9993, 0.0157], ["C", 0.1673, 0.1653, 0.0142], ["C", 0.3315, 0.4961, 0.0138], ["C", 0.5, 0.8333, 0.0149], ["C", 0.4973, 0.3302, 0.0142], ["C", 0.6645, 0.6661, 0.0137], ["C", 0.8363, 0.9997, 0.0143], ["C", 0.6691, 0.1675, 0.0144], ["C", 0.8299, 0.4966, 0.0139], ["C", 0.0018, 0.8321, 0.0143], ["C", 0.0002, 0.3363, 0.0131], ["Si", 0.1663, 0.666, 0.0595], ["Si", 0.3342, 0.0, 0.0596], ["Si", 0.1671, 0.1667, 0.0588], ["Si", 0.3327, 0.4986, 0.0586], ["Si", 0.5, 0.8335, 0.0592], ["Si", 0.4992, 0.3325, 0.0587], ["Si", 0.6658, 0.6664, 0.0587], ["Si", 0.834, 0.9999, 0.0589], ["Si", 0.6673, 0.1671, 0.0588], ["Si", 0.8324, 0.4985, 0.0587], ["Si", 0.0003, 0.8334, 0.0591], ["Si", 0.0001, 0.3344, 0.0585], ["C", 0.1667, 0.5, 0.0739], ["C", 0.3333, 0.8333, 0.0739], ["C", 0.1667, 1.0, 0.0739], ["C", 0.3333, 0.3333, 0.0739], ["C", 0.5, 0.6667, 0.0739], ["C", 0.5, 0.1667, 0.0739], ["C", 0.6667, 0.5, 0.0739], ["C", 0.8333, 0.8333, 0.0739], ["C", 0.6667, 1.0, 0.0739], ["C", 0.8333, 0.3333, 0.0739], ["C", 0.0, 0.6667, 0.0739], ["C", 0.0, 0.1667, 0.0739], ["Si", 0.1667, 0.5, 0.1184], ["Si", 0.3333, 0.8333, 0.1184], ["Si", 0.1667, 1.0, 0.1184], ["Si", 0.3333, 0.3333, 0.1184], ["Si", 0.5, 0.6667, 0.1184], ["Si", 0.5, 0.1667, 0.1184], ["Si", 0.6667, 0.5, 0.1184], ["Si", 0.8333, 0.8333, 0.1184], ["Si", 0.6667, 1.0, 0.1184], ["Si", 0.8333, 0.3333, 0.1184], ["Si", 0.0, 0.6667, 0.1184], ["Si", 0.0, 0.1667, 0.1184], ["C", 0.1667, 0.6667, 0.1333], ["C", 0.3333, 0.0, 0.1333], ["C", 0.1667, 0.1667, 0.1333], ["C", 0.3333, 0.5, 0.1333], ["C", 0.5, 0.8333, 0.1333], ["C", 0.5, 0.3333, 0.1333], ["C", 0.6667, 0.6667, 0.1333], ["C", 0.8333, 0.0, 0.1333], ["C", 0.6667, 0.1667, 0.1333], ["C", 0.8333, 0.5, 0.1333], ["C", 0.0, 0.8333, 0.1333], ["C", 0.0, 0.3333, 0.1333], ["Si", 0.1667, 0.6667, 0.1777], ["Si", 0.3333, 0.0, 0.1777], ["Si", 0.1667, 0.1667, 0.1777], ["Si", 0.3333, 0.5, 0.1777], ["Si", 0.5, 0.8333, 0.1777], ["Si", 0.5, 0.3333, 0.1777], ["Si", 0.6667, 0.6667, 0.1777], ["Si", 0.8333, 0.0, 0.1777], ["Si", 0.6667, 0.1667, 0.1777], ["Si", 0.8333, 0.5, 0.1777], ["Si", 0.0, 0.8333, 0.1777], ["Si", 0.0, 0.3333, 0.1777], ["C", 1.0, 0.5, 0.1923], ["C", 0.1667, 0.8333, 0.1923], ["C", 0.0, 0.0, 0.1923], ["C", 0.1667, 0.3333, 0.1923], ["C", 0.3333, 0.6667, 0.1923], ["C", 0.3333, 0.1667, 0.1923], ["C", 0.5, 0.5, 0.1923], ["C", 0.6667, 0.8333, 0.1923], ["C", 0.5, 1.0, 0.1923], ["C", 0.6667, 0.3333, 0.1923], ["C", 0.8333, 0.6667, 0.1923], ["C", 0.8333, 0.1667, 0.1923], ["Si", 1.0, 0.5, 0.2369], ["Si", 0.1667, 0.8333, 0.2369], ["Si", 0.0, 0.0, 0.2369], ["Si", 0.1667, 0.3333, 0.2369], ["Si", 0.3333, 0.6667, 0.2369], ["Si", 0.3333, 0.1667, 0.2369], ["Si", 0.5, 0.5, 0.2369], ["Si", 0.6667, 0.8333, 0.2369], ["Si", 0.5, 1.0, 0.2369], ["Si", 0.6667, 0.3333, 0.2369], ["Si", 0.8333, 0.6667, 0.2369], ["Si", 0.8333, 0.1667, 0.2369], ["C", 0.1667, 0.6667, 0.2517], ["C", 0.3333, 0.0, 0.2517], ["C", 0.1667, 0.1667, 0.2517], ["C", 0.3333, 0.5, 0.2517], ["C", 0.5, 0.8333, 0.2517], ["C", 0.5, 0.3333, 0.2517], ["C", 0.6667, 0.6667, 0.2517], ["C", 0.8333, 0.0, 0.2517], ["C", 0.6667, 0.1667, 0.2517], ["C", 0.8333, 0.5, 0.2517], ["C", 0.0, 0.8333, 0.2517], ["C", 0.0, 0.3333, 0.2517], ["H", 0.1667, 0.6667, 0.2769], ["H", 0.3333, 0.0, 0.2769], ["H", 0.1667, 0.1667, 0.2769], ["H", 0.3333, 0.5, 0.2769], ["H", 0.5, 0.8333, 0.2769], ["H", 0.5, 0.3333, 0.2769], ["H", 0.6667, 0.6667, 0.2769], ["H", 0.8333, 0.0, 0.2769], ["H", 0.6667, 0.1667, 0.2769], ["H", 0.8333, 0.5, 0.2769], ["H", 0.0, 0.8333, 0.2769], ["H", 0.0, 0.3333, 0.2769], ["Ti", 0.6794, 0.0007, 0.9357], ["Ti", 0.2805, 0.6607, 0.8256], ["O", 0.183, 0.1371, 0.7417], ["O", 0.8354, 0.033, 0.912], ["O", 0.6643, 0.8574, 0.9616], ["O", 0.9208, 0.0513, 0.8411], ["O", 0.6787, 0.3525, 0.6836], ["Ti", 0.9891, 0.3765, 0.7874], ["O", 0.8325, 0.6593, 0.9626], ["O", 0.4749, 0.8318, 0.742], ["O", 0.059, 0.3016, 0.8962], ["O", 0.5168, 0.0204, 0.9616], ["O", 0.978, 0.7859, 0.7988], ["O", 0.1514, 0.8266, 0.6836], ["O", 0.9842, 0.8241, 0.7301], ["O", 0.4718, 0.9666, 0.6834], ["O", 0.5651, 0.5001, 0.8447], ["O", 0.3238, 0.988, 0.7321], ["Ti", 0.2267, 0.3011, 0.7638], ["Al", 0.5167, 0.459, 0.9227], ["O", 0.9185, 0.4808, 0.8976], ["Ti", 0.5073, 0.0157, 0.88], ["Ti", 0.0618, 0.228, 0.8569], ["O", 0.1028, 0.6521, 0.8473], ["O", 0.6709, 0.0675, 0.8528], ["Ti", 0.3524, 0.8324, 0.7137], ["O", 0.3254, 0.6653, 0.9629], ["Ti", 0.1627, 0.968, 0.9323], ["O", 0.1377, 0.5538, 0.7942], ["O", 0.2839, 0.544, 0.8538], ["O", 0.8639, 0.7209, 0.8597], ["O", 0.4711, 0.1353, 0.8524], ["O", 0.1574, 0.3638, 0.6833], ["Ti", 0.4911, 0.1675, 0.7459], ["Ti", 0.6513, 0.4962, 0.7129], ["O", 0.9801, 0.3762, 0.7404], ["O", 0.7021, 0.8378, 0.6832], ["O", 0.745, 0.8549, 0.7857], ["O", 0.3279, 0.1313, 0.9609], ["Ti", 0.1645, 0.4975, 0.7124], ["Al", 0.8374, 0.8167, 0.7023], ["O", 0.5194, 0.8666, 0.9063], ["O", 0.6656, 0.1922, 0.7359], ["Ti", 0.4018, 0.6907, 0.8878], ["O", 0.7029, 0.5546, 0.9084], ["Ti", 0.0125, 0.16, 0.9317], ["O", 0.1889, 0.8315, 0.9628], ["O", 0.3733, 0.3632, 0.792], ["O", 0.8407, 0.1567, 0.9608], ["Ti", 0.7332, 0.9517, 0.8318], ["Ti", 0.0368, 0.7879, 0.8401], ["Ti", 0.8822, 0.6005, 0.9277], ["O", 0.4529, 0.6747, 0.7995], ["Ti", 0.8286, 0.7459, 0.7715], ["O", 0.0305, 0.775, 0.9163], ["Al", 0.001, 0.6677, 0.7092], ["O", 0.8339, 0.2028, 0.6837], ["O", 0.1621, 0.6721, 0.7277], ["O", 0.997, 0.9812, 0.684], ["O", 0.1718, 0.9607, 0.8536], ["O", 0.0093, 0.5398, 0.9594], ["Ti", 0.6766, 0.6425, 0.8713], ["O", 0.4886, 0.153, 0.7877], ["Ti", 0.8182, 0.3249, 0.7125], ["O", 0.792, 0.2924, 0.8024], ["O", 0.6181, 0.1363, 0.9106], ["O", 0.3, 0.1382, 0.6832], ["Al", 0.4959, 0.168, 0.9375], ["O", 0.135, 0.0943, 0.9074], ["O", 0.2434, 0.2474, 0.854], ["O", 0.6454, 0.7896, 0.8551], ["O", 0.1383, 0.3013, 0.9601], ["O", 0.4882, 0.5845, 0.8987], ["O", 0.021, 0.0024, 0.9601], ["O", 0.8359, 0.5149, 0.7277], ["O", 0.4906, 0.4883, 0.9608], ["O", 0.6139, 0.9854, 0.7989], ["O", 0.2678, 0.4604, 0.7411], ["Ti", 0.5147, 0.532, 0.8062], ["Ti", 0.1701, 0.01, 0.712], ["O", 0.3323, 0.0078, 0.9077], ["O", 0.3195, 0.6629, 0.6848], ["O", 0.7143, 0.6861, 0.7317], ["Ti", 0.3107, 0.1437, 0.8743], ["Al", 0.186, 0.6734, 0.9449], ["Al", 0.5672, 0.831, 0.7752], ["O", 0.6823, 0.5765, 0.7871], ["O", 0.6399, 0.3187, 0.9598], ["O", 0.0137, 0.357, 0.841], ["O", 0.5297, 0.5044, 0.6831], ["Ti", 0.618, 0.1524, 0.8158], ["O", 0.9972, 0.5086, 0.6835], ["O", 0.217, 0.6301, 0.9059], ["O", 0.4474, 0.2804, 0.908], ["Ti", 0.0606, 0.4898, 0.8766], ["O", 0.5165, 0.3457, 0.7366], ["O", 0.8463, 0.6708, 0.6811], ["O", 0.0667, 0.2582, 0.787], ["O", 0.393, 0.817, 0.8533]]}, "definitions": "The barrier for holes is the channel's valence edge less the insulator's, and that for electrons is the insulator's conduction edge less the channel's. By our own rule, the glass's valence edge passes over one filled level for every 20 anions, which in oxides usually puts it 0.2 to 0.7 eV under the highest, and with nitrogen can put it further. Its conduction edge passes over up to as many empty levels that are spread over fewer than ten atoms.", "run_times": ["r²SCAN and HSE06 on the channel's crystal (8 atoms): 8 s on 16 vCPUs (Intel Xeon).", "melt, quench and vibrations of the glass with PET-MAD, 6 runs (116 atoms): 2,775 to 2,867 s each on 4 vCPUs (AMD EPYC).", "r²SCAN relaxation of the glass in the DFT code, 6 runs (116 atoms): 217 to 786 s each on 16 vCPUs (AMD EPYC, Intel Xeon).", "levels of the glass in the DFT code, once with HSE06 and twice with dielectric-dependent PBE0, 6 runs (116 atoms): 371 to 501 s each on 16 vCPUs (AMD EPYC, Intel Xeon).", "melt and quench of the insulator on the channel with PET-MAD, 10 runs (267 atoms): 1,527 to 2,551 s each on 16 vCPUs (AMD EPYC).", "r²SCAN relaxation of the stack in the DFT code, 10 runs (363 atoms): 159 to 641 s each on 16 vCPUs (AMD EPYC, Intel Xeon)."]}